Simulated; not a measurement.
{"formula": "Y3BiAs", "space_group": "Pnma", "property": "electric field gradients and quadrupole couplings", "method": {"name": "r²SCAN+rVV10", "program": "dft", "known_error": "In our tests on 74 crystals, 83 quadrupole couplings of various elements lay typically 10% from the measured ones, and within 25% four times in five, though small ones can be far off."}, "notes": ["The gradients are for atoms at rest. Vzz is the tensor's principal value of largest size. A coupling is the size of eQVzz/h, for the isotope's tabulated quadrupole moment Q (Stone, IAEA, INDC(NDS)-0833, 2021, and for Bi arXiv:2503.19488). A site's number counts its element's sites in the structure's order. The gradients are calculated with harder PAW data than usual, which can change the gradients at elements other than Bi by about a tenth.", "Spin–orbit coupling is left out, which can move the gradients at and beside Bi. In our tests it moved some heavy elements' by next to nothing, and Bi's in Bi₂Se₃ by over half."], "caution": "Some of these results are doubtful; see the notes after them.", "values": {"sites": {"Y1": {"Vzz_1e21_V_per_m2": -2.13, "asymmetry": 0.46}, "Y2": {"Vzz_1e21_V_per_m2": 5.97, "asymmetry": 0.16}, "Y3": {"Vzz_1e21_V_per_m2": -5.45, "asymmetry": 0.06}, "Bi": {"Vzz_1e21_V_per_m2": -20.5, "asymmetry": 0.4, "Vzz_axis": "along b", "isotope": "209Bi", "quadrupole_coupling_size_MHz": 209, "highest_NQR_line_MHz": 34.4}, "As": {"Vzz_1e21_V_per_m2": 6.88, "asymmetry": 0.16, "isotope": "75As", "quadrupole_coupling_size_MHz": 51.7, "highest_NQR_line_MHz": 26.0}}}, "structure": {"cell": {"a": 8.457, "b": 4.259, "c": 15.286}, "sites": [["Y", "4c", 0.0204, 0.25, 0.1081], ["Y", "4c", 0.1587, 0.25, 0.5315], ["Y", "4c", 0.3158, 0.25, 0.7819], ["Bi", "4c", 0.4047, 0.25, 0.1856], ["As", "4c", 0.187, 0.25, 0.9468]], "relaxed_in": "r²SCAN+rVV10", "starting_structure": "a calculated one from the Alexandria database"}, "ground_state": {"method": "r²SCAN+rVV10", "program": "dft", "energy_above_hull_meV_per_atom": 44, "magnetic_order": "none"}, "notes_on_the_results": {"notes": ["By Löwdin's projections, Bi's p orbital along the axis of Vzz holds 1.33 electrons, and the two across it 1.29 each on average. These counts move charge from anions to cations, so they compare only between sites with like neighbours, and to about 0.03 electron. In our tests an imbalance of under 0.2 electron followed the gradient poorly.", "At Y1, Y2, Y3 and As, a coarser mesh of k-points may change the gradient by up to a quarter, or by 0.04 × 10²¹ V/m² where it is small."]}, "run_times": {"this_property": ["r²SCAN+rVV10 single point with electric field gradients, 2 runs (20 atoms, 800 eV cutoff): 91 s (180 k-points) and 2.8 min (330 k-points) on 16 vCPUs (Intel Xeon).", "r²SCAN+rVV10 single point (20 atoms, 180 k-points): 48 s on 16 vCPUs (Intel Xeon).", "Together these used 82 vCPU-minutes."]}}